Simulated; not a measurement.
{"formula": "CaAu2Zn2Ga", "space_group": "P-3m1", "property": "Mössbauer parameters", "of": {"nucleus": "197Au"}, "method": {"name": "r²SCAN", "program": "dft", "known_error": "Those of linear gold(I) were 11 to 38% too small, and those of square-planar gold(III) up to 1.9 mm/s off, most of all where the measured one is near zero."}, "notes": ["Spin–orbit coupling is left out, which can move the gradients at and beside Au. In our tests it moved some heavy elements' by next to nothing, and Bi's in Bi₂Se₃ by over half.", "The line was fitted to shifts from −1.47 to +2.45 mm/s, so one outside that range may be further off."], "values": {"sites": {"Au": {"isomer_shift_mm_per_s": null, "quadrupole_splitting_mm_per_s": 1.77, "Vzz_1e21_V_per_m2": 16.7, "asymmetry": 0, "Vzz_axis": "along c (towards a neighbouring Zn)"}}}, "structure": {"cell": {"a": 4.422, "c": 6.759}, "sites": [["Ca", "1a", 0, 0, 0], ["Au", "2d", "1/3", "2/3", 0.2881], ["Zn", "2d", "1/3", "2/3", 0.7034], ["Ga", "1b", 0, 0, 0.5]], "relaxed_in": "r²SCAN", "starting_structure": "a calculated one from the Alexandria database"}, "ground_state": {"method": "r²SCAN", "program": "dft", "energy_above_hull_meV_per_atom": 89, "magnetic_order": "none"}, "notes_on_the_results": {"notes": ["The parameters are for atoms at rest. Velocities are for the γ ray of 77.3 keV. The splitting has the sign of eQVzz, for the ground level's tabulated quadrupole moment Q of +547 mb (Stone, IAEA, INDC(NDS)-0833, 2021).", "At Au the isomer shift comes out as +5.18 mm/s.", "By Löwdin's projections in the DFT code, Au's d orbitals hold 9.69 electrons, and dxy + dx²−y² − (dxz + dyz)/2 − dz² is −0.05, with z along the axis of Vzz. These counts move charge from anions to cations, so they compare only between sites with like neighbours, and to about 0.03 electron. A positive imbalance makes Vzz more positive, but uneven p orbitals, which aren't counted, often outweigh it.", "The isomer shift is against a source in Pt, from the density at the nucleus by a straight line that is fitted to the measured shifts of 12 sites. It misses those by nearly a fifth of their range, so the shift isn't given as a value."]}, "run_times": {"this_property": ["r²SCAN single point with electric field gradients (6 atoms, 3,600 k-points): 66 s on 4 vCPUs (Intel Xeon).", "r²SCAN single point with electric field gradients on a coarser k-mesh as a check (6 atoms, 2,250 k-points): 19 s on 4 vCPUs (Intel Xeon).", "r²SCAN single point (6 atoms, 972 k-points): 20 s on 4 vCPUs (AMD EPYC).", "Together these used 7.0 vCPU-minutes."]}}